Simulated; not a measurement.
{"material": "amorphous C₃₇N₂₈Si₂₄H₁₁ at 2.268 g/cm³", "family": "covalent amorphous films", "design": {"base": "C", "second": "Si", "second_percent": 24, "third": "N", "third_percent": 28, "fourth": "H", "fourth_percent": 11, "packing": 76}, "nominal_atomic_percent": {"C": 37.0, "H": 11.0, "N": 28.0, "Si": 24.0}, "method": "One cell of this glass, which learned potentials quenched from the melt and DFT then relaxed. One cell's values scatter about the glass's. Springs hindered gas molecules from forming while it was hot, and where there is Si they also hinder any O from bonding to C or H. The density is an input. So fast a quench leaves far more dangling bonds than a real film has, and the composition may really crystallise or unmix. VASP then calculated the cells in r²SCAN+rVV10 at one k-point, without spin. A cell counts as relaxed if no force is over 0.15 eV/Å. A learned potential proposes how the ions follow a strain or a field, and directions in which it slides are pinned. That can leave one cell's modulus a fifth too high. The moduli are Voigt's averages, an upper bound. Neighbours are counted within 0.4 Å of the sum of their covalent radii but not across four-membered rings, and their means are over the atoms other than hydrogen. The mean bond length averages each kind of bond's median, and leaves out bonds to hydrogen. The formation energy is from the elements' crystals and molecules, whose runs had their own cutoff and k-meshes, with no correction. The electrons' responses are plain r²SCAN's. The spectrum is of independent electrons on a finer mesh, with the empty bands raised by HSE06's shift. The index is at 633 nm, from ε∞ in a finite field, with that spectrum's dispersion. A defect's absorption can pull a cell's index below √ε∞.", "check_against_measurements": {"summary": "Against measurements on deposited films, at their measured densities, this method's mean error, and its root-mean-square error in a change, were: Young's modulus 15% high and 31% (9 cases, and 4 with no value); index 31% high and 76% (10 cases, and 7 with no value); dielectric constant κ 4% low and 23% (13 cases, and 1 with no value). Over amorphous materials of all sorts, they were 1% high and 2% for 50 bond lengths, and 1% high and 13% for 53 coordination numbers. The index did no better than predicting no change. No formation energy or thermal conductivity was compared.", "properties": {"Young's modulus": {"bar": "missed, with an error in a change of 31%, against a bar of 22% and 143% for predicting no change", "least_change_taken_as_resolved": "37%"}, "dielectric constant κ": {"bar": "missed, with an error in a change of 23%, against a bar of 15% and 40% for predicting no change", "least_change_taken_as_resolved": "27%"}, "mean bond length": {"bar": "missed, with an error in a change of 2.7% among films, against a bar of 2% and 22% for predicting no change", "least_change_taken_as_resolved": "4%"}, "mean coordination number": {"bar": "missed, with an error in a change of 13% (15% among films), against a bar of 10% and 69% for predicting no change", "least_change_taken_as_resolved": "17%"}}, "failed": {"refractive index": "an error in a change of 76%, against a bar of 3.5% and 18% for predicting no change"}}, "atoms_in_the_cell": {"C": 40, "H": 12, "N": 30, "Si": 26}, "density_g_per_cm3": 2.268, "youngs_modulus_gpa": 159.169, "mean_coordination": 3.229, "mean_bond_length_angstrom": 1.671, "formation_energy_ev_per_atom": -0.222, "pressure_gpa": -3.76, "bulk_modulus_gpa": 107.695, "shear_modulus_gpa": 63.481, "electronic_dielectric_constant": 5.966, "hse06_gap_between_levels_at_gamma_ev": 0.929, "failures": [], "structure_from_the_learned_potential": {"cubic_cell_side_angstrom": 10.635, "positions_angstrom": {"C": [[0.289, 5.176, 7.853], [4.089, 4.368, 10.242], [4.605, 6.741, 0.641], [8.586, 7.999, 1.954], [4.227, 4.491, 8.827], [5.89, 3.326, 5.641], [0.432, 1.016, 7.533], [9.15, 7.981, 4.705], [0.316, 2.319, 1.51], [8.374, 6.708, 10.405], [10.296, 3.462, 0.731], [1.08, 1.222, 6.374], [1.727, 8.446, 1.211], [7.765, 8.365, 4.193], [8.342, 7.417, 0.772], [1.479, 5.834, 8.166], [8.078, 7.222, 8.11], [10.004, 8.046, 2.322], [8.075, 8.557, 8.254], [8.28, 6.255, 9.151], [3.726, 3.547, 7.855], [0.718, 2.045, 2.914], [0.304, 8.346, 1.288], [4.687, 5.726, 8.222], [4.117, 5.389, 0.618], [0.932, 0.901, 8.91], [0.421, 0.711, 5.132], [7.64, 4.661, 7.021], [6.766, 3.974, 6.365], [2.423, 9.362, 0.359], [0.721, 1.401, 0.612], [7.499, 8.328, 2.85], [5.232, 7.307, 10.199], [0.595, 1.796, 9.873], [0.072, 9.898, 5.092], [0.347, 1.383, 3.984], [0.267, 3.356, 9.875], [10.264, 4.162, 8.69], [5.228, 6.825, 8.885], [9.517, 9.336, 5.369]], "H": [[10.458, 4.449, 1.17], [0.455, 3.829, 4.686], [8.708, 9.926, 5.773], [5.631, 7.585, 8.231], [0.321, 8.454, 8.501], [1.075, 0.42, 0.895], [1.936, 5.613, 9.128], [10.415, 8.784, 0.439], [3.354, 4.082, 6.993], [5.662, 8.295, 10.321], [1.291, 3.752, 9.982], [10.013, 0.755, 7.44]], "N": [[4.99, 4.338, 3.213], [3.024, 3.19, 1.906], [1.201, 7.051, 5.689], [3.634, 1.211, 10.497], [5.752, 9.505, 6.749], [5.475, 10.177, 1.411], [7.8, 1.319, 0.751], [9.039, 6.709, 5.507], [5.998, 1.043, 8.816], [1.276, 8.683, 8.233], [7.736, 3.335, 9.813], [5.606, 2.431, 0.96], [3.312, 0.488, 2.75], [3.533, 7.839, 6.778], [6.076, 6.945, 5.861], [3.627, 5.341, 5.436], [7.366, 0.89, 6.097], [0.674, 4.776, 4.961], [2.532, 8.622, 3.819], [10.26, 7.793, 3.647], [2.506, 5.943, 3.026], [7.737, 4.016, 2.073], [3.202, 2.597, 4.72], [4.503, 7.518, 1.852], [3.53, 10.179, 8.388], [3.473, 10.608, 5.665], [6.432, 1.759, 3.321], [5.152, 9.167, 3.997], [3.6, 2.208, 7.733], [7.995, 9.753, 8.244]], "Si": [[2.612, 2.05, 3.117], [6.201, 8.608, 5.264], [6.636, 1.802, 4.99], [3.706, 10.535, 1.077], [6.76, 0.118, 7.441], [1.949, 7.393, 7.326], [6.417, 0.978, 1.752], [3.59, 4.793, 2.256], [2.836, 7.573, 2.463], [6.793, 1.97, 10.101], [2.869, 1.554, 6.125], [5.692, 8.735, 2.401], [1.006, 8.441, 4.528], [10.479, 5.834, 6.041], [1.973, 9.927, 9.223], [4.043, 9.481, 6.914], [6.274, 3.418, 2.453], [4.24, 0.994, 8.898], [8.463, 4.41, 8.689], [2.084, 5.7, 4.709], [4.526, 6.411, 6.494], [8.442, 3.134, 0.856], [4.404, 3.911, 4.774], [7.623, 6.426, 6.488], [3.614, 9.978, 4.064], [3.943, 2.758, 0.533]]}}, "structure_relaxed_by_dft": {"cubic_cell_side_angstrom": 10.635, "positions_angstrom": {"C": [[0.278, 5.166, 7.862], [4.097, 4.374, 10.251], [4.638, 6.764, 0.638], [8.6, 8.061, 1.953], [4.258, 4.459, 8.813], [5.929, 3.299, 5.608], [0.391, 1.02, 7.566], [9.17, 8.03, 4.705], [0.304, 2.364, 1.521], [8.326, 6.707, 10.42], [10.289, 3.502, 0.733], [1.027, 1.289, 6.414], [1.725, 8.416, 1.212], [7.787, 8.423, 4.207], [8.356, 7.497, 0.725], [1.486, 5.803, 8.152], [7.997, 7.185, 8.117], [9.995, 8.015, 2.313], [8.02, 8.525, 8.243], [8.185, 6.229, 9.152], [3.847, 3.53, 7.85], [0.726, 2.026, 2.92], [0.308, 8.289, 1.264], [4.697, 5.753, 8.234], [4.127, 5.378, 0.602], [0.886, 0.899, 8.93], [0.424, 0.762, 5.16], [7.663, 4.638, 7.0], [6.777, 3.947, 6.362], [2.426, 9.337, 0.36], [0.703, 1.437, 0.631], [7.534, 8.371, 2.848], [5.23, 7.351, 10.214], [0.567, 1.808, 9.892], [0.124, 9.937, 5.107], [0.304, 1.441, 4.017], [0.251, 3.366, 9.882], [10.228, 4.168, 8.688], [5.186, 6.847, 8.883], [9.572, 9.368, 5.396]], "H": [[10.432, 4.504, 1.155], [0.468, 3.823, 4.676], [8.759, 9.935, 5.834], [5.524, 7.643, 8.222], [0.299, 8.44, 8.484], [1.066, 0.458, 0.917], [1.955, 5.574, 9.111], [10.42, 8.728, 0.411], [3.644, 4.045, 6.929], [5.632, 8.355, 10.32], [1.277, 3.77, 9.984], [9.983, 0.697, 7.464]], "N": [[4.989, 4.295, 3.225], [3.019, 3.177, 1.913], [1.209, 7.043, 5.679], [3.626, 1.197, 10.504], [5.73, 9.532, 6.725], [5.484, 10.168, 1.411], [7.815, 1.33, 0.73], [9.065, 6.752, 5.526], [5.987, 1.024, 8.834], [1.253, 8.675, 8.212], [7.71, 3.343, 9.817], [5.599, 2.405, 0.968], [3.322, 0.465, 2.753], [3.519, 7.843, 6.757], [6.077, 6.95, 5.841], [3.643, 5.341, 5.431], [7.398, 0.916, 6.13], [0.68, 4.773, 4.949], [2.551, 8.601, 3.817], [10.267, 7.821, 3.651], [2.524, 5.922, 3.028], [7.734, 4.012, 2.077], [3.186, 2.585, 4.73], [4.526, 7.511, 1.877], [3.505, 10.16, 8.399], [3.416, 10.599, 5.667], [6.477, 1.734, 3.299], [5.149, 9.168, 3.996], [3.611, 2.162, 7.726], [7.995, 9.725, 8.195]], "Si": [[2.609, 2.018, 3.117], [6.212, 8.618, 5.249], [6.695, 1.781, 4.962], [3.711, 10.506, 1.071], [6.738, 0.125, 7.441], [1.946, 7.373, 7.327], [6.436, 0.959, 1.73], [3.605, 4.774, 2.255], [2.848, 7.551, 2.464], [6.786, 1.965, 10.092], [2.841, 1.561, 6.162], [5.712, 8.734, 2.405], [1.021, 8.453, 4.527], [10.481, 5.828, 6.034], [1.94, 9.917, 9.233], [4.013, 9.488, 6.913], [6.276, 3.398, 2.467], [4.21, 0.987, 8.891], [8.419, 4.422, 8.696], [2.098, 5.691, 4.713], [4.533, 6.424, 6.495], [8.438, 3.141, 0.848], [4.401, 3.881, 4.795], [7.629, 6.411, 6.444], [3.611, 9.969, 4.072], [3.934, 2.743, 0.542]]}}, "run_times": ["melt and quenches on learned NEPs in LAMMPS, and an anneal on PET-MAD-S 1.6, 6 runs (106 to 108 atoms): 4,382 to 4,613 s each on 4 vCPUs (AMD EPYC).", "r²SCAN+rVV10 relaxation in VASP, 6 runs (106 to 108 atoms): 289 to 1,333 s each on 16 vCPUs (AMD EPYC, Intel Xeon).", "r²SCAN response to a field in VASP, 2 runs (108 atoms): 1,064 to 1,365 s each on 16 vCPUs (Intel Xeon).", "r²SCAN response to a field in VASP (again, by damped steps, as the Born charges had missed their sum rule) (108 atoms): 3,178 s on 16 vCPUs (Intel Xeon).", "r²SCAN+rVV10 force constants in VASP, 2 runs (108 atoms): 407 to 552 s each on 16 vCPUs (Intel Xeon).", "r²SCAN+rVV10 elastic constants in VASP, 6 runs (106 to 108 atoms): 615 to 847 s each on 16 vCPUs (AMD EPYC, Intel Xeon).", "HSE06 levels in VASP, 4 runs (108 atoms): 68 to 674 s each on 16 vCPUs (AMD EPYC, Intel Xeon).", "r²SCAN optical spectrum in VASP, 4 runs (108 atoms): 445 to 608 s each on 16 vCPUs (AMD EPYC, Intel Xeon).", "r²SCAN response to a field in VASP, with no result, 2 runs: 58 to 65 s each on 16 vCPUs (AMD EPYC, Intel Xeon)."]}